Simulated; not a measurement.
{"formula": "DyCuPb", "space_group": "P6_3mc", "property": "Seebeck coefficient against doping and temperature", "of": {"carriers": "holes"}, "method": {"name": "Boltzmann equation at a constant relaxation time, on HSE06's bands without spin–orbit coupling, as our own script fitted them to its levels and r²SCAN's", "program": "Our DFT code and BoltzTraP2 26.3.1", "known_error": "In our tests on five undoped semimetals at 300 K, it had the wrong sign in two, and missed the measured coefficients by 8 to 79 μV/K, while it gave another, Fe₂VAl, a false gap of about 1 eV. In later tests with our DFT code on ScAs and WSi₂, whose bands overlap by over 1 eV, it had the right signs, and missed their small coefficients by up to 7 μV/K. Our only test on a doped crystal whose bands overlap by over 0.1 eV in r²SCAN was Cu₃SbSe₄, which is really a semiconductor, and there it missed measured coefficients by up to 370 μV/K. Those tests were with spin–orbit coupling."}, "notes": ["Each mass is that of one parabolic band with as many holes and the same conductivity or Seebeck coefficient. Those are of the holes alone, and count the undoped crystal's own among them. The Seebeck mass is null where no such band was found.", "The values without an axis are for grains of all orientations side by side.", "While one sign of carrier conducts, the coefficient depends on how the relaxation time changes with energy, and not on its length. The second set of values has scattering in proportion to the density of states, which in doped crystals missed measurements by more, nearly always falling short, and sometimes had the wrong sign. Among undoped semimetals it had the measured sign in CoSi, NbP, NbAs, TaAs and ScAs, but on r²SCAN's bands not in Fe₂VAl.", "Doping only moves the Fermi level in the static crystal's bands, which is crude at 10²¹ per cm³. Phonon drag and polarons are left out, and whether the crystal can be so doped or so heated isn't calculated.", "The remaining notes are on the crystal's structure and ground state.", "A real form can lie above another if it is made at high pressure or temperature. DFT can also misrank two forms, as r²SCAN puts rutile above anatase, and hcp Co above bcc.", "Dy is calculated as trivalent, with its 4f electrons held in the core, so their moment and levels are left out. Its PAW file is pslibrary's, regenerated with an added f projector that was set by agreement with VASP.", "The ground state's values with spin–orbit coupling are our DFT code's without it, plus the changes that VASP finds in r²SCAN, since our DFT code can't add it with our PAW files that hold 4f electrons in the core."], "caution": "Some of these results are doubtful; see the notes after them.", "values": {"net_doping_per_cm3": [1e+18, 1e+19, 1e+20, 1e+21], "seebeck_coefficient_microvolt_per_K": {"300 K": [-11, -11, -10, 2], "600 K": [-20, -20, -19, 5], "900 K": [-26, -26, -25, 8]}, "seebeck_coefficient_with_scattering_by_density_of_states_microvolt_per_K": {"300 K": [8, 8, 9, -28], "600 K": [21, 21, 23, -28], "900 K": [30, 30, 30, -21]}, "seebeck_coefficient_by_axis_microvolt_per_K": {"a": {"300 K": [-10, -11, -10, -1], "600 K": [-19, -19, -19, 1], "900 K": [-25, -25, -24, 1]}, "c": {"300 K": [-12, -12, -11, 12], "600 K": [-23, -23, -21, 26], "900 K": [-31, -31, -27, 36]}}, "conductivity_over_relaxation_time_1e18_per_ohm_m_s": {"300 K": [100, 100, 98, 84], "600 K": [100, 100, 98, 84], "900 K": [100, 100, 99, 87]}, "conductivity_over_relaxation_time_by_axis_1e18_per_ohm_m_s": {"a": {"300 K": [130, 130, 120, 100], "600 K": [130, 130, 120, 100], "900 K": [130, 130, 120, 110]}, "c": {"300 K": [47, 47, 45, 46], "600 K": [48, 48, 46, 47], "900 K": [49, 49, 48, 49]}}, "undoped_seebeck_coefficient_microvolt_per_K": {"300 K": -11, "600 K": -20, "900 K": -26}, "undoped_seebeck_coefficient_with_scattering_by_density_of_states_microvolt_per_K": {"300 K": 8, "600 K": 21, "900 K": 30}, "undoped_seebeck_coefficient_by_axis_microvolt_per_K": {"a": {"300 K": -10, "600 K": -19, "900 K": -25}, "c": {"300 K": -12, "600 K": -23, "900 K": -31}}, "undoped_conductivity_over_relaxation_time_1e18_per_ohm_m_s": {"300 K": 100, "600 K": 100, "900 K": 100}, "undoped_conductivity_over_relaxation_time_by_axis_1e18_per_ohm_m_s": {"a": {"300 K": 130, "600 K": 130, "900 K": 130}, "c": {"300 K": 47, "600 K": 48, "900 K": 49}}, "undoped_carriers_of_each_sign_per_cm3": {"300 K": 4.4e+20, "600 K": 4.6e+20, "900 K": 4.9e+20}, "fermi_level_below_the_valence_band_top_eV": {"300 K": [0.9, 0.9, 0.92, 1.24], "600 K": [0.91, 0.91, 0.93, 1.23], "900 K": [0.92, 0.92, 0.95, 1.21]}, "conductivity_mass_in_electron_masses": {"300 K": [0.2, 0.2, 0.21, 0.34], "600 K": [0.21, 0.21, 0.21, 0.34], "900 K": [0.22, 0.22, 0.23, 0.35]}, "seebeck_mass_in_electron_masses": {"300 K": [0.2, 0.2, 0.2, null], "600 K": [0.2, 0.2, 0.2, 0.15], "900 K": [0.2, 0.2, 0.19, 0.22]}, "highest_power_factor_over_relaxation_time_1e10_W_per_m_K2_s": {"300 K": 0.042, "600 K": 0.23, "900 K": 0.49}, "doping_at_that_power_factor_per_cm3": {"300 K": 9e+20, "600 K": 1e+21, "900 K": 1e+21}, "seebeck_coefficient_at_that_power_factor_microvolt_per_K": {"300 K": 2, "600 K": 5, "900 K": 8}, "overlap_of_these_bands_eV": 1.12}, "structure": {"cell": {"a": 4.567, "c": 7.367}, "sites": [["Dy", "2a", 0, 0, 0], ["Cu", "2b", "1/3", "2/3", 0.1693], ["Pb", "2b", "1/3", "2/3", 0.7697]], "relaxed_in": "r²SCAN", "starting_structure": "a calculated one from the Materials Project"}, "ground_state": {"method": "r²SCAN", "program": "our DFT code", "energy_above_hull_meV_per_atom": 27, "magnetic_order_without_4f_moments": "none"}, "notes_on_the_results": {"notes": ["The bands are r²SCAN's, corrected by a fit to HSE06's own levels at 58 k-points. Near the edges the fit misses a point that is left out of it by about 6 meV, on average.", "The bands have an overlap of 1.12 eV, against an overlap of 0.94 eV in r²SCAN. A narrow gap or an overlap can change much with the method, and these results with it. The 4f electrons of Dy are held in the core. That leaves out their moments, which would scatter the carriers, and their levels, which may lie in the gap and trap them.", "Within 0.3 eV of their top, the valence bands have maxima at a point near k = (0, 0, 0.12) (2 valleys, shared by 2 bands). Here k is in the reciprocal axes of the conventional cell. Valleys with a barrier of under 15 meV between them count as one.", "These bands leave out spin–orbit coupling, which our DFT code can't give with the PAW files that we made to hold 4f in the core. It would change the coefficient wherever it splits or moves a band's edge, and may well split the holes', which several bands share. In VASP's r²SCAN, the bands have an overlap of 0.96 eV with it, and an overlap of 0.96 eV without.", "BoltzTraP2 interpolated the bands from 665 k-points that symmetry leaves distinct, and misses further points in and around the overlap by about 3 meV.", "If the real crystal has a gap, even HSE06 may leave it too narrow or closed, since the structure was relaxed without one, which can move the bonds that set it.", "The undoped crystal's own electrons and holes change the coefficient by 10 μV/K or more up to 10²⁰ per cm³ at 300 K, up to 10²⁰ at 600 K and up to 10²¹ at 900 K, and the second set's often at heavier doping and lower temperature too. Those values, of which some even have their sign reversed, hang on the overlap, and on giving electrons and holes the same relaxation time.", "The undoped values hang on the overlap, and the coefficient above all on the assumption that electrons and holes have the same relaxation time. At 300, 600 and 900 K the two sets disagree even in its sign, so the bands alone don't settle it.", "The highest power factor is sought among the dopings of 10¹⁷ to 10²¹ per cm³ that give the coefficient the carriers' own sign, and leave the Fermi level within 0.5 eV of the overlap. At 600 and 900 K it is still rising at one of those limits. At 300, 600 and 900 K its coefficient is under 100 μV/K in size, so the carriers' own conduction of heat would leave a poor thermoelectric.", "The remaining notes are on the crystal's structure and ground state.", "The crystal lies 27 meV per atom above another structure of this formula, one built by analogy with a form of DyAuPb, in space group F-43m."]}, "run_times": {"this_property": ["Our DFT code, r²SCAN single point with band energies, 7 runs (6 atoms, 486 k-points): from 15 s (bands at 7 k-points) to 98 s (bands at 247 k-points) on 4 vCPUs (Intel Xeon), summing to 4.8 min.", "Gaussian-process model of a hybrid's correction to the bands, 3 runs: 2 to 3 s each on 4 vCPUs (AMD EPYC), summing to 7 s.", "Our DFT code, HSE06 single point with band energies, 2 runs (6 atoms, 75 k-points, light settings): 1.7 min (bands at 20 k-points) and 6.7 min (bands at 28 k-points) on 16 vCPUs (Intel Xeon).", "BoltzTraP2, band interpolation and Boltzmann transport (6 atoms, 11 bands, 665 irreducible k-points): 36 s on 4 vCPUs (AMD EPYC).", "BoltzTraP2, band interpolation and search for valleys (6 atoms, 11 bands, 665 irreducible k-points): 26 s on 4 vCPUs (AMD EPYC).", "Together these used 2.6 vCPU-hours."]}}